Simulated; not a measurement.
{"formula": "CuAlOTe", "space_group": "P4/nmm", "property": "magnetic moments under pressure", "method": {"name": "r²SCAN, from cells of slightly less and more volume with the shape and atoms relaxed, at 0 K", "program": "dft", "known_error": "In our tests of r²SCAN on three strongly magnetic metals, the net moment's fall with pressure was within 12% of the measured one in two of them, but three times too small in YFe₂, and in 29 crystals whose d ln m/d ln V was 1 or more, another meta-GGA found no magnetic order in half, and typically differed by a factor of two in the rest."}, "notes": ["The values leave out spin–orbit coupling.", "The remaining notes are on the crystal's structure and ground state.", "r²SCAN can give a metal moments that are too large, or that the real one lacks, and can choose the wrong order."], "caution": "Some of these results are doubtful; see the notes after them.", "structure": {"origin_choice": 2, "cell": {"a": 3.589, "c": 9.829}, "sites": [["Cu", "2a", 0.75, 0.25, 0], ["Al", "2c", 0.25, 0.25, 0.4222], ["O", "2b", 0.75, 0.25, 0.5], ["Te", "2c", 0.25, 0.25, 0.8064]], "relaxed_in": "r²SCAN", "starting_structure": "a calculated one from the Open Quantum Materials Database"}, "values": {"log_moment_slope_with_log_volume": 2.08, "hydrostatic_bulk_modulus_GPa": 68.2}, "ground_state": {"method": "r²SCAN", "program": "dft", "energy_above_hull_meV_per_atom": 462, "magnetic_order": "ferromagnetic", "kind_of_order_is_decided_in_this_method": false}, "notes_on_the_results": {"notes": ["With 2% less and more volume (steps of 0.02 in ln V), and the shape and atoms relaxed, in the same magnetic order, the pressure changes by +1.46 and −1.27 GPa, which is a bulk modulus of 68.2 GPa. Each 1% of volume changes a by 0.25% and c by 0.51%.", "The integral of the spin density's size, which is 0.14 μB per atom, changes by −4.08% when squeezed and by +4.24% when stretched, so d ln m/d ln V is 2.08. The net moment changes by −0.023 and +0.017 μB per formula unit.", "In this method a strain lowers the structure's energy, so it is mechanically unstable, and these results are for it with its symmetry kept.", "The remaining notes are on the crystal's structure and ground state.", "The magnetic order is undecided, since no order with opposed spins was tried.", "The moments vanish in a run with spin–orbit coupling, so the magnetic order that is given may exist only without it."]}, "run_times": {"this_property": ["r²SCAN relaxation in a fixed cell, 7 runs (8 atoms, 726 k-points, spin-polarised): from 12 s (1 step) to 22 s (4 steps) on 16 vCPUs (AMD EPYC), summing to 2.1 min."]}}